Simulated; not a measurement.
{"formula": "Ti2CoIrSb2", "space_group": "Pm", "property": "Mössbauer parameters", "of": {"nucleus": "121Sb"}, "method": {"name": "r²SCAN", "program": "dft", "known_error": "In our tests its isomer shifts missed 16 measured ones by 0.5 mm/s on average, and its quadrupole couplings missed 83 measured ones of various elements, three of them Sb's, by 10% in the median."}, "notes": ["The parameters are for atoms at rest. Velocities are for the γ ray of 37.13 keV. The coupling is eQVzz, for the ground level's tabulated quadrupole moment Q of −543 mb (Stone, IAEA, INDC(NDS)-0833, 2021). A site's number counts its element's sites in the structure's order.", "The isomer shift is against InSb, from the density at the nucleus by a straight line that is fitted to the measured shifts of 16 sites. In our tests that line put InSb itself at +0.47 mm/s, and not at zero. How well it ranks similar crystals hasn't been tested.", "Spin–orbit coupling is left out, which can move the gradients at and beside Ir and Sb. In our tests it moved some heavy elements' by next to nothing, and Bi's in Bi₂Se₃ by over half.", "Where the asymmetry is near 1, the signs and Vzz's axis say little.", "The remaining notes are on the crystal's structure and ground state.", "r²SCAN puts the magnetic metals Cr, Fe and Co too low in energy beside many of their compounds, so one that has been made can seem unstable, most of all where that element is among its competing phases.", "With spin–orbit coupling a gap in r²SCAN is usually too narrow, so it needn't be nearer the real one than the gap without."], "caution": "The crystal's structure or ground state is in some doubt; see the notes after the results.", "structure": {"cell": {"a": 7.362, "b": 4.239, "c": 14.079, "beta": 99.83}, "sites": [["Ti", "1a", 0, 0, 0], ["Ti", "1a", 0.2434, 0, 0.7494], ["Ti", "1a", 0.4914, 0, 0.4901], ["Ti", "1a", 0.752, 0, 0.2499], ["Ti", "1b", 0.2427, 0.5, 0.2498], ["Ti", "1b", 0.4898, 0.5, 0.9979], ["Ti", "1b", 0.7448, 0.5, 0.7473], ["Ti", "1b", 0.9942, 0.5, 0.4899], ["Co", "1a", 0.0596, 0, 0.1874], ["Co", "1a", 0.3051, 0, 0.9364], ["Co", "1a", 0.8085, 0, 0.4307], ["Co", "1b", 0.3053, 0.5, 0.43], ["Ir", "1a", 0.5551, 0, 0.6821], ["Ir", "1b", 0.0566, 0.5, 0.6831], ["Ir", "1b", 0.5583, 0.5, 0.1859], ["Ir", "1b", 0.8083, 0.5, 0.9368], ["Sb", "1a", 0.1207, 0, 0.3709], ["Sb", "1a", 0.359, 0, 0.1204], ["Sb", "1a", 0.6081, 0, 0.8741], ["Sb", "1a", 0.8662, 0, 0.6122], ["Sb", "1b", 0.1301, 0.5, 0.8758], ["Sb", "1b", 0.3655, 0.5, 0.612], ["Sb", "1b", 0.6223, 0.5, 0.3766], ["Sb", "1b", 0.8832, 0.5, 0.128]], "relaxed_in": "r²SCAN", "starting_structure": "a calculated one from the Open Quantum Materials Database"}, "values": {"sites": {"Sb1": {"isomer_shift_mm_per_s": 2.95, "quadrupole_coupling_mm_per_s": 0.85, "Vzz_1e21_V_per_m2": -1.95, "asymmetry": 0.15, "Vzz_axis": "towards a neighbouring Co"}, "Sb2": {"isomer_shift_mm_per_s": 2.92, "quadrupole_coupling_mm_per_s": -1.32, "Vzz_1e21_V_per_m2": 3.01, "asymmetry": 0.88, "Vzz_axis": "along b"}, "Sb3": {"isomer_shift_mm_per_s": 2.97, "quadrupole_coupling_mm_per_s": 1.38, "Vzz_1e21_V_per_m2": -3.14, "asymmetry": 0.38, "Vzz_axis": "towards a neighbouring Co"}, "Sb4": {"isomer_shift_mm_per_s": 2.92, "quadrupole_coupling_mm_per_s": 1.24, "Vzz_1e21_V_per_m2": -2.83, "asymmetry": 0.06, "Vzz_axis": "towards a neighbouring Co"}, "Sb5": {"isomer_shift_mm_per_s": 2.97, "quadrupole_coupling_mm_per_s": -1.58, "Vzz_1e21_V_per_m2": 3.6, "asymmetry": 0.91, "Vzz_axis": "at 82° to its shortest bond (to Co)"}, "Sb6": {"isomer_shift_mm_per_s": 2.92, "quadrupole_coupling_mm_per_s": 0.73, "Vzz_1e21_V_per_m2": -1.66, "asymmetry": 0.19, "Vzz_axis": "towards a neighbouring Co"}, "Sb7": {"isomer_shift_mm_per_s": 2.93, "quadrupole_coupling_mm_per_s": -0.49, "Vzz_1e21_V_per_m2": 1.11, "asymmetry": 0.79, "Vzz_axis": "towards a neighbouring Ir"}, "Sb8": {"isomer_shift_mm_per_s": 2.93, "quadrupole_coupling_mm_per_s": 1.34, "Vzz_1e21_V_per_m2": -3.05, "asymmetry": 0.75, "Vzz_axis": "along b"}}, "mean_isomer_shift_mm_per_s": 2.94}, "ground_state": {"method": "r²SCAN", "program": "dft", "energy_above_hull_meV_per_atom": 19, "magnetic_order": "none"}, "notes_on_the_results": {"notes": ["By Löwdin's projections, Sb3's valence shell holds 1.55 s and 3.72 p electrons, of which the p orbital along the axis of Vzz holds 1.26 electrons, and the two across it 1.23 each on average; Sb5's valence shell holds 1.55 s and 3.77 p electrons, of which the p orbital along the axis of Vzz holds 1.24 electrons, and the two across it 1.27 each on average; Sb8's valence shell holds 1.55 s and 3.77 p electrons, of which the p orbital along the axis of Vzz holds 1.27 electrons, and the two across it 1.25 each on average. These counts move charge from anions to cations, so they compare only between sites with like neighbours, and to about 0.03 electron. In our tests an imbalance of under 0.2 electron followed the gradient poorly. In a few test crystals an s electron was worth about −19 mm/s of shift, and a p electron +1.", "The remaining notes are on the crystal's structure and ground state.", "The ground state's band edges weren't searched for again with spin–orbit coupling, so its gap with that may be too wide.", "Without spin–orbit coupling, a narrow gap in r²SCAN of a compound of Sb, Te, Hg or Tl can be too wide as well as too narrow."]}, "run_times": {"this_property": ["r²SCAN single point with electric field gradients (24 atoms, 100 k-points): 60 s on 16 vCPUs (AMD EPYC).", "r²SCAN single point (24 atoms, 100 k-points): 78 s on 16 vCPUs (AMD EPYC).", "Together these used 37 vCPU-minutes."]}}